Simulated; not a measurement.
{"formula": "Hg2PaCl5", "space_group": "I4/mmm", "property": "electric field gradients and quadrupole couplings", "method": {"name": "r²SCAN+rVV10", "program": "dft", "known_error": "These runs use the DFT code's usual PAW data, as the ground state did."}, "notes": ["The gradients are for atoms at rest. Vzz is the tensor's principal value of largest size. A coupling is the size of eQVzz/h, for the isotope's tabulated quadrupole moment Q (Stone, IAEA, INDC(NDS)-0833, 2021). A site's number counts its element's sites in the structure's order.", "Spin–orbit coupling is left out, which can move the gradients at and beside Hg and Pa. In our tests it moved some heavy elements' by next to nothing, and Bi's in Bi₂Se₃ by over half.", "We haven't compared a gradient at Hg with measurement, so the known error doesn't cover it.", "The gradients are those of the magnetic state, whose order, uneven filling of the orbitals or slight distortion can give a site a gradient or an asymmetry that the structure's symmetry forbids. Where it makes a site's atoms differ, the largest is given. An NQR line leaves out the hyperfine field of that order, which would split it.", "The remaining notes are on the crystal's structure and ground state.", "Few compounds of Pa have been made, so a missing competing phase is likelier than usual.", "A partly filled 5f shell has several states in r²SCAN, and a calculation can end in one that is up to 0.1 eV per atom above the lowest, with another gap and another ranking of the magnetic orders.", "r²SCAN+rVV10 can give a metal moments that are too large, or that the real one lacks, and can choose the wrong order."], "caution": "Some of these results are doubtful; see the notes after them.", "structure": {"cell": {"a": 9.589, "c": 5.495}, "sites": [["Hg", "4d", 0, 0.5, 0.25], ["Pa", "2a", 0, 0, 0], ["Cl", "2b", 0, 0, 0.5], ["Cl", "8h", 0.1872, 0.1872, 0]], "relaxed_in": "r²SCAN+rVV10", "starting_structure": "a calculated one from the Alexandria database"}, "values": {"sites": {"Hg": {"Vzz_1e21_V_per_m2": -38.5, "asymmetry": 0.0, "Vzz_axis": "along c (towards a neighbouring Hg)", "isotope": "201Hg", "quadrupole_coupling_size_MHz": 360, "highest_NQR_line_MHz": 180}, "Pa": {"Vzz_1e21_V_per_m2": null}, "Cl1": {"Vzz_1e21_V_per_m2": 8.82, "asymmetry": 0.0, "isotope": "35Cl", "quadrupole_coupling_size_MHz": 17.4, "highest_NQR_line_MHz": 8.71}, "Cl2": {"Vzz_1e21_V_per_m2": 1.87, "asymmetry": 0.13, "isotope": "35Cl", "quadrupole_coupling_size_MHz": 3.69, "highest_NQR_line_MHz": 1.85}}}, "ground_state": {"method": "r²SCAN+rVV10", "program": "dft", "energy_above_hull_meV_per_atom": 67, "magnetic_order": "ferromagnetic", "kind_of_order_is_decided_in_this_method": false}, "notes_on_the_results": {"notes": ["In 10²¹ V/m², Vzz comes out as +45.1 (asymmetry 0.00) at Pa. That isn't given as a value, since the f shell may be partly filled, and this calculation can't be relied on for which of its orbitals are filled.", "At Hg, a coarser mesh of k-points changes the gradient by 7%.", "At Cl1 and Cl2, a coarser mesh of k-points may change the gradient by up to a quarter, or by 0.04 × 10²¹ V/m² where it is small.", "The remaining notes are on the crystal's structure and ground state.", "The ground state's moments on protactinium are the spins alone, without the orbital moments that spin–orbit coupling brings. The real moments on protactinium, and their order, may be quite different, or they may vanish.", "The magnetic order is undecided, since the lowest states are too close to rank with confidence.", "r²SCAN puts the filled 5f levels of protactinium too high and the empty ones too low, which can close a gap, and then makes its magnetic order unreliable. Such salts are usually insulators, so the real crystal may well have a gap."]}, "run_times": {"this_property": ["r²SCAN+rVV10 single point with electric field gradients, 2 runs (8 atoms, 2,048 k-points, spin-polarised): 54 s to 1.9 min each on 16 vCPUs (Intel Xeon).", "r²SCAN+rVV10 search for the lowest filling of the orbitals with electric field gradients (8 atoms, 2,048 k-points, spin-polarised): 3.4 min on 16 vCPUs (Intel Xeon).", "r²SCAN+rVV10 single point with electric field gradients on a coarser k-mesh as a check (8 atoms, 768 k-points, spin-polarised): 1.7 min on 4 vCPUs (Intel Xeon).", "Together these used 1.8 vCPU-hours."]}}